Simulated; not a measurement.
{"formula": "K2NdP5O15", "space_group": "Cc", "property": "Bader charges", "method": {"name": "r²SCAN, with Bader's analysis of the density", "program": "our DFT code", "known_error": "In our tests on ten compounds of lanthanides with 4f in the core, our DFT code's charge on the lanthanide was 0.03 to 0.08 e higher than VASP's, and no other element's differed by more."}, "notes": ["Sites are numbered by element in the order of the structure's list, and are given only where an element's atoms differ by 0.05 e or more.", "A Bader charge is not an oxidation state: in a salt it's usually smaller, and in an alloy it also counts how the atoms share the space.", "Our own script averages the atoms' charges, and gives any maximum of the density on a bond between two like atoms of a non-metal or metalloid to those atoms.", "The remaining notes are on the crystal's structure and ground state.", "Nd is calculated as trivalent, with its 4f electrons held in the core, so their moment and levels are left out. Its PAW file is pslibrary's, regenerated with an added f projector that was set by agreement with VASP.", "The gap in r²SCAN is usually too narrow, but the 4f levels that are left out, above all Pr's and Tb's, can really lie inside a wide gap, and make the real one narrower still."], "structure": {"cell": {"a": 8.426, "b": 11.569, "c": 13.31, "beta": 90.7}, "sites": [["K", "4a", 0, 0.1167, 0], ["K", "4a", 0.1748, 0.1946, 0.3039], ["Nd", "4a", 0.1808, 0.4062, 0.8073], ["P", "4a", 0.0149, 0.1056, 0.7319], ["P", "4a", 0.1051, 0.391, 0.5283], ["P", "4a", 0.3604, 0.1269, 0.7154], ["P", "4a", 0.3673, 0.0764, 0.4989], ["P", "4a", 0.3738, 0.3035, 0.0487], ["O", "4a", 0.0168, 0.2276, 0.7676], ["O", "4a", 0.0333, 0.2645, 0.5205], ["O", "4a", 0.1801, 0.4154, 0.4295], ["O", "4a", 0.1942, 0.0584, 0.7239], ["O", "4a", 0.2052, 0.401, 0.6212], ["O", "4a", 0.2042, 0.0495, 0.465], ["O", "4a", 0.2585, 0.2329, 0.1048], ["O", "4a", 0.3239, 0.3648, 0.9557], ["O", "4a", 0.3567, 0.2398, 0.769], ["O", "4a", 0.3679, 0.1571, 0.5982], ["O", "4a", 0.4283, 0.484, 0.2902], ["O", "4a", 0.4467, 0.0372, 0.0424], ["O", "4a", 0.4516, 0.4031, 0.1192], ["O", "4a", 0.474, 0.1368, 0.4271], ["O", "4a", 0.4855, 0.0427, 0.745]], "relaxed_in": "r²SCAN", "starting_structure": "a calculated one from the Materials Project"}, "values": {"mean_charges_e": {"K": 0.9, "Nd": 2.43, "P": 3.87, "O": -1.57}, "charges_of_unlike_sites_e": {"O1": -1.56, "O2": -1.62, "O3": -1.56, "O4": -1.61, "O5": -1.55, "O6": -1.55, "O7": -1.55, "O8": -1.55, "O9": -1.55, "O10": -1.61, "O11": -1.55, "O12": -1.63, "O13": -1.61, "O14": -1.56, "O15": -1.55}, "mean_basin_volumes_Å3": {"K": 20.7, "Nd": 16.3, "P": 2.9, "O": 16.6}}, "ground_state": {"method": "r²SCAN", "program": "our DFT code", "energy_above_hull_meV_per_atom": 5, "magnetic_order_without_4f_moments": "none"}, "run_times": {"this_property": ["Our DFT code, r²SCAN single point with Bader charges (46 atoms, 72 k-points): 54 s on 16 vCPUs (AMD EPYC)."]}}